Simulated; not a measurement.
{"formula": "MgZnSeS", "space_group": "R3m", "property": "point defect", "of": {"defect": "Zn vacancy"}, "method": {"name": "r²SCAN supercell at one k-point, searched from several starting structures in PBEsol, corrected for its size, and set against HSE06's band edges", "program": "VASP 6.6.1, with our DFT code for the band edges and the permittivity, and pydefect 0.10.1 for the correction", "known_error": "This sort of defect wasn't checked systematically, but donors' levels deeper than 0.1 eV were 0.4 eV from measured ones on average, and anion vacancies' 0.6 eV, and localised holes were up to 0.8 eV too deep; formation energies were 0.5 eV off for Schottky and Frenkel pairs, nearly all in halides, and a like calculation of neutral oxygen vacancies was 0.8 eV off."}, "notes": ["Charges from +4 to −2 were calculated, in a supercell of 48 atoms whose images lie 10.6 Å apart. There, at one mean-value k-point, away from Γ, VASP relaxed 41 defect structures with PBEsol, and then, with r²SCAN, the best at each charge that the defect held. A relaxation stops, often at its first step in the second functional, once it is predicted to gain under 4 meV more in the first or 8 meV in the second, and that gain is counted. One that runs out of steps may have up to 50 meV left. The size correction (after Kumagai and Oba) uses a static permittivity of 7.6 to 7.9 by axis.", "At a charge of 0 or above, the vacancy's holes can bond the anions around it in many ways. So further starting structures brought those anions together, or moved one towards the empty site. The most promising new structures, if any, were also relaxed in r²SCAN, and count where it finds them clearly lower. A still lower one isn't ruled out.", "The remaining notes are on the crystal's structure and ground state.", "The gap in r²SCAN is typically 20 to 30% too narrow, by our tests."], "caution": "Some of these results are doubtful; see the notes after them.", "values": {"host_band_gap_eV": 3.02, "stable_charges": [2, -1, -2], "further_charges_may_be_stable": true, "transition_levels": [{"charges": "+2/-1", "above_valence_band_eV": null, "below_conduction_band_eV": null}, {"charges": "-1/-2", "above_valence_band_eV": 1.53, "below_conduction_band_eV": 1.49, "kind": "hole localised at the defect"}], "formation_energy_with_fermi_level_at_valence_band_top_eV": {"+3": 1.86, "+2": 1.5, "0": 2.62, "-1": 3.05, "-2": 4.59}, "formation_energy_with_fermi_level_in_mid_gap_eV": 1.54, "growth_for_these_energies": {"favours_the_defect": "most", "chemical_potentials_from_elements_at_0_K_eV": {"Zn": -1.7}, "in_equilibrium_with": ["the phases into which the crystal would decompose, in its place", "elemental Se", "solid ZnSe from the Materials Project"]}, "opposite_growth": {"chemical_potentials_from_elements_at_0_K_eV": {"Zn": 0.0}, "in_equilibrium_with": ["the phases into which the crystal would decompose, in its place", "elemental Zn"], "adds_to_formation_energy_eV": 1.7}, "unpaired_electrons": {"+2": 0, "-1": 1, "-2": 0}, "capture_of_a_carrier": {"charge_before": -1, "captures": "electron", "zero_phonon_line_eV": 1.49, "relaxation_energy_eV": 0.44, "mean_phonon_energy_meV": 24, "huang_rhys_factor": 18.6, "classical_barrier_to_nonradiative_capture_eV": 0.61, "emission_peak_if_radiative_eV": 1.04, "emission_width_at_300_K_eV": 0.37}}, "structure": {"cell": {"a": 4.011, "c": 19.619}, "sites": [["Mg", "3a", 0, 0, 0], ["Zn", "3a", 0, 0, 0.4923], ["Se", "3a", 0, 0, 0.8683], ["S", "3a", 0, 0, 0.3731]], "relaxed_in": "r²SCAN", "starting_structure": "a calculated one from the Alexandria database"}, "ground_state": {"method": "r²SCAN", "program": "our DFT code", "energy_above_hull_meV_per_atom": 26, "magnetic_order": "none"}, "notes_on_the_results": {"notes": ["Aligned by the mean electrostatic potential, HSE06's valence-band top lies 0.36 eV below r²SCAN's, and its conduction-band bottom 0.13 eV above r²SCAN's, whose gap is 2.53 eV with the supercell's settings. Unless it is said below, a deep level stays put while those edges move, so its depth changes by that edge's shift.", "The level (+2/−1) isn't settled, since if the localised hole comes out too deep, it comes out too near the valence band. The crossing (+2/−2) doesn't depend on that, and lies 0.77 eV above the valence-band top. At the level (−1/−2) the hole is localised on a single Se (one with 1 Mg and 2 Zn neighbours). Its energy is taken from the orbital that it empties, in the distorted cell with that orbital filled, since r²SCAN would spread it out, and moves with the valence-band top from r²SCAN to HSE06.", "At a charge of −2, its nearest S (at first 2.34 Å away) moves about 0.05 Å outwards, and its 3 nearest Se (at first 2.46 Å away) move about 0.1 Å inwards. At a charge of +2, one Se atom nearby moves 3.0 Å, into the empty site, and then has 1 S at 2.49 Å and 2 Se at 2.56 Å. At a charge of −1 the defect has the localised hole. 66% of its orbital is on one Se. The Se's 2 bonds to Zn, of 2.39 Å, lengthen by 0.09 Å, and its bond to Mg, of 2.51 Å, lengthens by 0.10 Å. The Se moves 0.27 Å relative to those neighbours.", "At a charge of 0 it or the atoms near it can rearrange, but the best such structure that was found misses being stable by 0.09 eV where it comes nearest: its nearest S (at first 2.34 Å away) moves about 0.05 Å outwards, and its 3 nearest Se (at first 2.46 Å away) move by up to 0.6 Å inwards, and two Se have formed a bond of 2.43 Å.", "These energies put the crystal 26 meV per atom above its competing phases of other formulas, which is within the functional's error, so it is taken as level with them, which narrows the chemical potentials' range or fixes them.", "At a charge of −1 the defect can capture an electron from the conduction-band bottom, which frees 1.49 eV. The atoms then move, by 3.7 amu^½ Å in mass-weighted distance, and give 0.44 eV to phonons, so the emission peaks at 1.04 eV. Of that relaxation, 0.13 eV is the correction for the cell's size, mostly for the ions' polarisation beyond it. The motion and its forces are only those within the cell. By the forces that set off that motion, the phonons' mean energy is 24 meV, and so the Huang–Rhys factor is 19. That makes the band 0.24 eV wide at half its height in the cold, and 0.37 eV at 300 K. The two states' parabolas cross 0.61 eV up, which is the classical barrier to capture without light. Any error in HSE06's gap passes into these energies. Stiff modes rule the phonons' mean energy, so the Huang–Rhys factor is a lower bound. In our tests in GaN, this method's emission peaks were 0.15 to 0.9 eV too low.", "These numbers aren't settled, and are only for information. Counted from the valence-band top, the runs put the level (+2/−1) at 0.52 eV.", "With the Fermi level at the valence-band top, the formation energy is 2.69 eV at a charge of +4. By these runs that charge is never stable, and in a larger cell the defect may not keep it.", "With the Fermi level less than 0.73 eV below the conduction-band bottom its energy is below zero, so it would form until it had pushed the Fermi level back.", "The size correction reaches 1.7 eV, so the energy at a charge of +3 is less sure. At a charge of +2 it has in effect become Se on Zn's site beside a vacancy of Se. No barrier to that change was calculated, so a plain vacancy may persist, with other levels. Only the nearest neighbours are listed, so longer bonds may be left out. HSE06 often makes so wide a gap too narrow, by a few tenths of an eV or, in the widest, by over 2 eV, so levels may lie further from one edge or both than is given, and one just inside the true gap may be missed. The edges' error also passes into the formation energies of charged states, and of those with a shallow or localised carrier."]}, "run_times": {"this_property": ["Our DFT code, r²SCAN single point (4 atoms, 108 k-points): 4 s on 4 vCPUs (AMD EPYC).", "Our DFT code, HSE06 single point (4 atoms, 108 k-points): 11 s on 16 vCPUs (AMD EPYC).", "Our DFT code, r²SCAN single point with band energies (4 atoms, 196 k-points, bands at 4 k-points): 5 s on 4 vCPUs (AMD EPYC).", "Our DFT code, r²SCAN DFPT Γ-point phonons, permittivity and Born charges with their ground state (4 atoms, 196 k-points, further k-points of its own for the field's response): 27 s on 4 vCPUs (AMD EPYC).", "pydefect, finite-size charge corrections, 48 runs: 1 to 4 s each on 4 vCPUs (AMD EPYC), summing to 2.0 min.", "Its runs, timed or not, include those on the perfect crystal, and any on an element, but not those behind its hull of competing phases."]}}